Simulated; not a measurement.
{"formula": "RbKGa2Cl8", "space_group": "R-3", "property": "effective masses", "method": {"name": "r²SCAN+rVV10 without spin–orbit coupling or phonons, as the bare bands' conductivity masses, averaged over each edge's carriers at 300 K", "program": "The DFT code and BoltzTraP2 26.3.1", "known_error": "We have no test on bands as narrow as its holes', whose masses depend strongly on the functional, and whose real carriers often hop as small polarons, while in our tests the electrons' masses of 12 semiconductors were 8% off HSE06's."}, "notes": ["A carrier's mass is the harmonic mean over directions.", "The distance to the next band is the least at one k-point, among the states within 0.1 eV of the edge.", "Spin–orbit coupling splits a degenerate valence top, and can make the holes' density-of-states mass lighter.", "The remaining notes are on the crystal's structure and ground state.", "The gap of a halide in r²SCAN+rVV10 is typically 25 to 35% too narrow, by our tests."], "structure": {"cell": {"a": 6.631, "c": 27.327}, "sites": [["Rb", "3a", 0, 0, 0], ["K", "3b", 0, 0, 0.5], ["Ga", "6c", 0, 0, 0.2576], ["Cl", "6c", 0, 0, 0.3373], ["Cl", "18f", -0.0033, 0.391, 0.4355]], "relaxed_in": "r²SCAN+rVV10", "starting_structure": "a calculated one from the Alexandria database"}, "values": {"electron_mass_mₑ": 0.6, "electron_masses_by_direction_mₑ": {"in the ab plane": 0.56, "along c": 0.71}, "electron_density_of_states_mass_mₑ": 0.58, "effective_density_of_conduction_states_at_300_K_per_cm3": 1.1e+19, "conduction_bottom_at": "Γ", "distance_to_the_next_conduction_band_eV": 0.63, "hole_mass_mₑ": 11, "hole_masses_by_direction_mₑ": {"in the ab plane": 14, "along c": 7.9}, "hole_density_of_states_mass_mₑ": 14, "effective_density_of_valence_states_at_300_K_per_cm3": 1.3e+21, "valence_top_at": "Γ", "distance_to_the_next_valence_band_eV": 0.0}, "ground_state": {"method": "r²SCAN+rVV10", "program": "dft", "energy_above_hull_meV_per_atom": 6, "magnetic_order": "none"}, "notes_on_the_results": {"notes": ["Two bands meet at the valence top, to within 5 meV."]}, "run_times": {"this_property": ["r²SCAN+rVV10 single point with band energies, 5 runs (12 atoms, 32 k-points): from 6 s (bands at 35 k-points) to 27 s (bands at 246 k-points) on 16 vCPUs, summing to 1.7 min.", "BoltzTraP2, band interpolation and Boltzmann transport (12 atoms, 10 bands, 525 irreducible k-points): 7 s on 4 vCPUs (AMD EPYC).", "Together these used 27 vCPU-minutes."]}}